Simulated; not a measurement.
{"formula": "Bi2O3", "space_group": "P2_1/c", "property": "point defect", "of": {"defect": "O vacancy", "site": ["O", "4e", 0.2771, 0.1964, 0.2086]}, "method": {"name": "HSE06 supercell at one k-point, with the atoms held where r²SCAN left them after a search in PBEsol, and corrected for its size", "program": "VASP 6.6.1, with our DFT code for the band gap and the permittivities, and pydefect 0.10.1 for the correction", "known_error": "Seven anion vacancies' levels were 0.5 eV from measured ones on average."}, "notes": ["The study in r²SCAN has these doubts. A charge more negative than −2 would be unusual for this defect, and isn't counted. Its last electrons may be trapped on the host's atoms beside it. Whether a charge more negative than −2 is stable isn't known, since that turns on an energy that this method can't give. The hybrid ran only on its structures, so a level beside a charge of −4 isn't settled here either.", "Only the nearest neighbours are listed, so longer bonds may be left out.", "In such a compound of Bi, HSE06's gap may be too wide as well as too narrow, and the levels' depths err with it.", "The remaining notes are on the crystal's structure and ground state.", "With spin–orbit coupling a gap in r²SCAN is usually too narrow, so it needn't be nearer the real one than the gap without."], "caution": "Some of these results are doubtful; see the notes after them.", "structure": {"cell": {"a": 5.869, "b": 8.224, "c": 7.514, "beta": 112.92}, "sites": [["Bi", "4e", 0.0239, 0.1822, 0.3624], ["Bi", "4e", 0.4588, 0.5418, 0.723], ["O", "4e", 0.2321, 0.5287, 0.991], ["O", "4e", 0.265, 0.5478, 0.373], ["O", "4e", 0.2771, 0.1964, 0.2086]], "relaxed_in": "r²SCAN", "starting_structure": "a measured one from the Crystallography Open Database"}, "values": {"host_band_gap_eV": 3.37, "stable_charges": [2, 0, -2], "further_charges_may_be_stable": true, "transition_levels": [{"charges": "+2/0", "above_valence_band_eV": 2.17, "below_conduction_band_eV": 1.2}, {"charges": "0/-2", "above_valence_band_eV": 2.74, "below_conduction_band_eV": 0.63}]}, "ground_state": {"method": "r²SCAN", "program": "our DFT code", "energy_above_hull_meV_per_atom": 0, "magnetic_order": "none"}, "notes_on_the_results": {"notes": ["Charges from +2 to −4 were calculated, in a supercell of 60 atoms whose images lie 10.1 Å apart. There, at one mean-value k-point, away from Γ, VASP relaxed 21 defect structures with PBEsol, and then, with r²SCAN, the best at each charge that the defect held. A relaxation stops, often at its first step in the second functional, once it is predicted to gain under 4 meV more in the first or 8 meV in the second, and that gain is counted. One that runs out of steps may have up to 50 meV left. The size correction (after Kumagai and Oba) uses a static permittivity of 22 to 42 by axis. Of three sites it is on the one that is lowest at a charge of +2, by 0.05 and 0.30 eV in PBEsol. Its other charges were started only there, and on another site its levels may differ.", "VASP then ran HSE06 on seven of the defect's structures and on the perfect cell, with the atoms held. Those are the states that were stable in r²SCAN or might become so, and the hybrid hasn't tested any other charge. The valence-band top is the perfect cell's highest level, moved by r²SCAN's step from its k-point to the true top, and the gap of 3.4 eV is HSE06's by our DFT code. These values leave out spin–orbit coupling, which narrows the ground state's gap by 0.28 eV.", "As the Fermi level rises through the gap, the defect's charge seems to go from +2 to 0, then −2, then −4. (+2/0) lies 2.17 eV above the valence-band top and 1.20 eV below the conduction-band bottom. It takes more than one electron at once, but there the charge +1 lies 0.09 eV higher, so near that a negative U isn't shown. (0/−2) lies 2.74 eV above the valence-band top and 0.63 eV below the conduction-band bottom. It takes more than one electron at once (negative U), and there the charge −1 lies 0.16 eV higher. (−2/−4) isn't settled, and came out 2.89 eV above the valence-band top and 0.48 eV below the conduction-band bottom. It takes more than one electron at once (negative U), and there the charge −3 lies 0.16 eV higher.", "Counting from the valence-band top, the study from r²SCAN's energies, in the same gap, has (+2/0) at 2.12 eV; (0/−2) at 2.71 eV; (−2/−4) at 2.89 eV. Not all of that study's levels are settled.", "At a charge of +2, its 4 nearest Bi (at first 2.21 to 2.64 Å away) move about 0.15 Å outwards. At a charge of 0, its 4 nearest Bi (at first 2.21 to 2.64 Å away) move by up to 0.1 Å outwards and 0.2 Å inwards. At a charge of −2, its 4 nearest Bi (at first 2.21 to 2.64 Å away) move by up to 0.1 Å outwards and 0.6 Å inwards. At a charge of −4, one Bi atom nearby moves 1.1 Å towards the site, and then has 3 O at 2.66 to 3.10 Å and 2 Bi at 2.92 to 3.11 Å.", "The remaining notes are on the crystal's structure and ground state.", "Without spin–orbit coupling, a wide gap in r²SCAN of an oxide of Bi is typically within about 10% of the measured edge of absorption."]}, "run_times": {"this_property": ["Our DFT code, r²SCAN single point (20 atoms, 36 k-points): 8 s on 4 vCPUs (Intel Xeon).", "Our DFT code, HSE06 single point with band energies (20 atoms, 36 k-points, bands at 4 k-points): 87 s on 16 vCPUs (AMD EPYC).", "Our DFT code, r²SCAN single point with band energies (20 atoms, 60 k-points, bands at 4 k-points): 14 s on 4 vCPUs (Intel Xeon).", "Our DFT code, r²SCAN DFPT Γ-point phonons, permittivity and Born charges with their ground state (20 atoms, 48 k-points, 48-point k-mesh for the density and further k-points of its own for the field's response): 55 s on 16 vCPUs (AMD EPYC).", "pydefect, finite-size charge corrections, 30 runs: 2 to 3 s each on 4 vCPUs (AMD EPYC), summing to 71 s.", "Its runs, timed or not, include those on the perfect crystal, and the semilocal search for the defect's structures."]}}